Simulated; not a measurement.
{"formula": "C13H17BrClNO2", "space_group": "P2_1", "property": "Bader charges", "method": {"name": "r²SCAN+rVV10, with Bader's analysis of the density", "program": "our DFT code", "known_error": "In our tests on over 100 crystals, our DFT code's and VASP's mean charges of an element differed by 0.01 e in the median, and by about 0.3 e at most, in perchlorates, where our DFT code's match a calculation with all the electrons."}, "notes": ["Sites are numbered by element in the order of the structure's list, and are given only where an element's atoms differ by 0.05 e or more.", "A Bader charge is not an oxidation state: in a salt it's usually smaller, and in an alloy it also counts how the atoms share the space.", "Our own script averages the atoms' charges, and gives any maximum of the density on a bond between two like atoms of a non-metal or metalloid to those atoms.", "The remaining notes are on the crystal's structure and ground state.", "In a crystal of molecules, the gap in r²SCAN+rVV10 was typically 35 to 45% narrower than by G₀W₀ in our tests."], "values": {"mean_charges_e": {"C": 0.24, "H": 0.05, "O": -1.07, "N": -1.3, "Br": -0.18, "Cl": -0.32}, "charges_of_unlike_sites_e": {"C1": 0.11, "C2": 0.01, "C3": 0.02, "C4": 0.51, "C5": 0.97, "C6": 0.49, "C7": 0.65, "C8": -0.01, "C9": 0.0, "C10": 0.02, "C11": -0.06, "C12": -0.06, "C13": 0.46, "H1": 0.08, "H2": 0.06, "H3": 0.05, "H4": 0.05, "H5": 0.1, "H6": 0.03, "H7": 0.04, "H8": 0.08, "H9": 0.05, "H10": 0.04, "H11": 0.07, "H12": 0.0, "H13": 0.03, "H14": 0.06, "H15": 0.02, "H16": 0.05, "H17": 0.05}, "mean_basin_volumes_Å3": {"C": 8.1, "H": 6.4, "O": 13.3, "N": 22.2, "Br": 38.7, "Cl": 29.5}}, "structure": {"cell": {"a": 8.766, "b": 4.691, "c": 16.423, "beta": 89.34}, "sites": [["C", "2a", 0.0339, -0.0023, 0.2149], ["C", "2a", 0.04, 0.4307, 0.866], ["C", "2a", 0.0807, 0.7364, 0.6543], ["C", "2a", 0.1037, 0.5946, 0.7363], ["C", "2a", 0.1462, 0.6934, 0.5077], ["C", "2a", 0.1653, 0.6591, 0.8723], ["C", "2a", 0.196, 0.6262, 0.5908], ["C", "2a", 0.322, 0.5625, 0.9013], ["C", "2a", 0.3895, 0.2122, 0.3878], ["C", "2a", 0.4126, 0.3598, 0.8467], ["C", "2a", 0.4383, 0.3822, 0.6951], ["C", "2a", 0.4576, 0.5, 0.7681], ["C", "2a", 0.4655, 0.5387, 0.6162], ["H", "2a", 0.0342, 0.1924, 0.367], ["H", "2a", 0.0394, 0.9328, 0.0826], ["H", "2a", 0.0892, 0.2177, 0.8607], ["H", "2a", 0.0914, 0.9673, 0.6596], ["H", "2a", 0.0946, 0.8203, 0.2422], ["H", "2a", 0.1273, 0.8323, 0.9124], ["H", "2a", 0.1711, 0.3988, 0.727], ["H", "2a", 0.1996, 0.3923, 0.5942], ["H", "2a", 0.2916, 0.0742, 0.3781], ["H", "2a", 0.3484, 0.1648, 0.8346], ["H", "2a", 0.3911, 0.7496, 0.915], ["H", "2a", 0.3775, 0.3124, 0.4474], ["H", "2a", 0.3893, 0.3795, 0.3417], ["H", "2a", 0.3905, 0.1686, 0.6909], ["H", "2a", 0.4647, 0.3849, 0.5659], ["H", "2a", 0.5151, 0.2993, 0.8803], ["H", "2a", 0.5051, 0.7133, 0.7728], ["O", "2a", 0.1831, 0.7769, 0.7914], ["O", "2a", 0.3428, 0.7446, 0.6023], ["N", "2a", 0.1081, 0.7434, 0.4422], ["Br", "2a", 0.289, 0.3891, 0.0102], ["Cl", "2a", 0.1715, 0.2839, 0.2038]], "relaxed_in": "r²SCAN+rVV10", "starting_structure": "a measured one from the Crystallography Open Database"}, "ground_state": {"method": "r²SCAN+rVV10", "program": "our DFT code", "energy_above_hull_meV_per_atom": 264, "magnetic_order": "none"}, "notes_on_the_results": {"notes": ["The remaining notes are on the crystal's structure and ground state.", "Its volume ends 5% smaller than in the measured structure from which it began. The calculation leaves out thermal and zero-point expansion."]}, "run_times": {"this_property": ["Our DFT code, r²SCAN+rVV10 single point with Bader charges (70 atoms, 70 k-points): 47 s on 16 vCPUs (AMD EPYC)."]}}